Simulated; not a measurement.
{"formula": "Ti2Fe3Ir", "space_group": "P6_3/mmc", "property": "Bader charges", "method": {"name": "r²SCAN, with Bader's analysis of the density", "program": "our DFT code", "known_error": "In our tests on over 100 crystals, our DFT code's and VASP's mean charges of an element differed by 0.01 e in the median, and by about 0.3 e at most, in perchlorates, where our DFT code's match a calculation with all the electrons."}, "notes": ["A Bader charge is not an oxidation state: in a salt it's usually smaller, and in an alloy it also counts how the atoms share the space.", "Our own script averages the atoms' charges, and gives any maximum of the density on a bond between two like atoms of a non-metal or metalloid to those atoms.", "Electrons between the atoms, as in an electride, count as an atom's unless the density has a maximum there.", "The values leave out spin–orbit coupling.", "The remaining notes are on the crystal's structure and ground state.", "r²SCAN puts the magnetic metals Cr, Fe and Co too low in energy beside many of their compounds, so one that has been made can seem unstable, most of all where that element is among its competing phases.", "r²SCAN can give a metal moments that are too large, or that the real one lacks, and can choose the wrong order."], "values": {"mean_charges_e": {"Ti": 1.37, "Fe": -0.27, "Ir": -1.92}, "mean_basin_volumes_Å3": {"Ti": 10.7, "Fe": 13.4, "Ir": 21.8}}, "structure": {"cell": {"a": 4.843, "c": 8.204}, "sites": [["Ti", "4f", "1/3", "2/3", 0.0578], ["Fe", "6h", 0.8288, 0.6576, 0.25], ["Ir", "2a", 0, 0, 0]], "relaxed_in": "r²SCAN", "starting_structure": "a calculated one from the Alexandria database"}, "ground_state": {"method": "r²SCAN", "program": "our DFT code", "energy_above_hull_meV_per_atom": 94, "magnetic_order": "ferrimagnetic"}, "run_times": {"this_property": ["Our DFT code, r²SCAN single point with Bader charges (12 atoms, 600 k-points, spin-polarised): 34 s on 16 vCPUs (Intel Xeon)."]}}